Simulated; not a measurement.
{"formula": "Cd2SnSiP4", "space_group": "I-4", "property": "point defect", "of": {"defect": "Si on Sn's site"}, "method": {"name": "HSE06 supercell at one k-point, with the atoms held where r²SCAN left them after a search in PBEsol, and corrected for its size", "program": "VASP 6.6.1, with our DFT code for the band gap and the permittivities, and pydefect 0.10.1 for the correction", "known_error": "This sort of defect wasn't checked systematically, but donors' levels deeper than 0.1 eV were 0.3 eV from measured ones on average, and anion vacancies' 0.5 eV."}, "notes": ["Charges from +2 to −2 were calculated, in a supercell of 48 atoms whose images lie 10.7 Å apart. There, at one mean-value k-point, away from Γ, VASP relaxed 18 defect structures with PBEsol, and then, with r²SCAN, the best at each charge that the defect held. A relaxation stops, often at its first step in the second functional, once it is predicted to gain under 4 meV more in the first or 8 meV in the second, and that gain is counted. One that runs out of steps may have up to 50 meV left. The size correction (after Kumagai and Oba) uses a static permittivity of 12.7 to 13.0 by axis.", "VASP then ran HSE06 on one of the defect's structures and on the perfect cell, with the atoms held. Those are the states that were stable in r²SCAN or might become so, and the hybrid hasn't tested any other charge. The valence-band top is the perfect cell's highest level, moved by r²SCAN's step from its k-point to the true top, and the gap of 2.0 eV is HSE06's by our DFT code. These values leave out spin–orbit coupling, which hardly changes the ground state's gap.", "An electron that might trap itself beside it wasn't sought. Only the nearest neighbours are listed, so longer bonds may be left out.", "The remaining notes are on the crystal's structure and ground state.", "The gap in r²SCAN is typically 20 to 30% too narrow, by our tests."], "structure": {"cell": {"a": 5.81, "c": 11.054}, "sites": [["Cd", "2a", 0, 0, 0], ["Cd", "2c", 0, 0.5, 0.25], ["Sn", "2b", 0, 0, 0.5], ["Si", "2d", 0, 0.5, 0.75], ["P", "8g", 0.2231, 0.2709, 0.6338]], "relaxed_in": "r²SCAN", "starting_structure": "a calculated one, made by putting other elements into a structure from the Materials Project or the Crystallography Open Database and relaxing it with the learned potential PET-OMat"}, "values": {"host_band_gap_eV": 1.95, "stable_charges": [0], "transition_levels": []}, "ground_state": {"method": "r²SCAN", "program": "our DFT code", "energy_above_hull_meV_per_atom": 4, "magnetic_order": "none"}, "notes_on_the_results": {"notes": ["The defect is neutral at every Fermi level, with no level found in the gap. No positive state was found to be stable in the gap. No negative state was found to be stable in the gap.", "Counting from the valence-band top, the study from r²SCAN's energies, in the same gap, has no level in the gap.", "At a charge of 0, it has 4 P at 2.29 Å, where Sn had 4 P at 2.52 Å."]}, "run_times": {"this_property": ["Our DFT code, r²SCAN single point (8 atoms, 4×4×4 k-mesh): 9 s on 4 vCPUs (AMD EPYC).", "Our DFT code, HSE06 single point with band energies (8 atoms, 4×4×4 k-mesh, bands at 2 k-points): 47 s on 16 vCPUs (AMD EPYC).", "Our DFT code, r²SCAN single point with band energies (8 atoms, 5×5×5 k-mesh, bands at 4 k-points): 9 s on 4 vCPUs (AMD EPYC).", "Our DFT code, r²SCAN DFPT Γ-point phonons, permittivity and Born charges with their ground state (8 atoms, 75 k-points, 7×7×7 k-mesh for the density and further k-points of its own for the field's response): 45 s on 16 vCPUs (AMD EPYC).", "pydefect, finite-size charge corrections, 15 runs: 2 to 3 s each on 4 vCPUs (AMD EPYC), summing to 35 s.", "Its runs, timed or not, include those on the perfect crystal, and the semilocal search for the defect's structures."]}}